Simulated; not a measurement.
{"material": "amorphous C₅₂Si₂₅H₂₃ at 2.574 g/cm³", "family": "covalent amorphous films", "design": {"base": "C", "second": "Si", "second_percent": 25, "third": "H", "third_percent": 23, "fourth": null, "fourth_percent": 0, "packing": 102}, "nominal_atomic_percent": {"C": 52.0, "H": 23.0, "Si": 25.0}, "method": "One cell of this glass, which learned potentials quenched from the melt and DFT then relaxed. One cell's values scatter about the glass's. Springs hindered gas molecules from forming while it was hot, and where there is Si they also hinder any O from bonding to C or H. The density is an input. So fast a quench leaves far more dangling bonds than a real film has, and the composition may really crystallise or unmix. VASP then calculated the cells in r²SCAN+rVV10 at one k-point, without spin. A cell counts as relaxed if no force is over 0.15 eV/Å. A learned potential proposes how the ions follow a strain or a field, and directions in which it slides are pinned. That can leave one cell's modulus a fifth too high. The moduli are Voigt's averages, an upper bound. Neighbours are counted within 0.4 Å of the sum of their covalent radii but not across four-membered rings, and their means are over the atoms other than hydrogen. The mean bond length averages each kind of bond's median, and leaves out bonds to hydrogen. The formation energy is from the elements' crystals and molecules, whose runs had their own cutoff and k-meshes, with no correction. The electrons' responses are plain r²SCAN's. The spectrum is of independent electrons on a finer mesh, with the empty bands raised by HSE06's shift. The index is at 633 nm, from ε∞ in a finite field, with that spectrum's dispersion. A defect's absorption can pull a cell's index below √ε∞.", "check_against_measurements": {"summary": "Against measurements on deposited films, at their measured densities, this method's mean error, and its root-mean-square error in a change, were: Young's modulus 15% high and 31% (9 cases, and 4 with no value); index 31% high and 76% (10 cases, and 7 with no value); dielectric constant κ 4% low and 23% (13 cases, and 1 with no value). Over amorphous materials of all sorts, they were 1% high and 2% for 50 bond lengths, and 1% high and 13% for 53 coordination numbers. The index did no better than predicting no change. No formation energy or thermal conductivity was compared.", "properties": {"Young's modulus": {"bar": "missed, with an error in a change of 31%, against a bar of 22% and 143% for predicting no change", "least_change_taken_as_resolved": "37%"}, "dielectric constant κ": {"bar": "missed, with an error in a change of 23%, against a bar of 15% and 40% for predicting no change", "least_change_taken_as_resolved": "27%"}, "mean bond length": {"bar": "missed, with an error in a change of 2.7% among films, against a bar of 2% and 22% for predicting no change", "least_change_taken_as_resolved": "4%"}, "mean coordination number": {"bar": "missed, with an error in a change of 13% (15% among films), against a bar of 10% and 69% for predicting no change", "least_change_taken_as_resolved": "17%"}}, "failed": {"refractive index": "an error in a change of 76%, against a bar of 3.5% and 18% for predicting no change"}}, "atoms_in_the_cell": {"C": 63, "H": 28, "Si": 30}, "density_g_per_cm3": 2.574, "youngs_modulus_gpa": 242.093, "mean_coordination": 3.892, "mean_bond_length_angstrom": 1.794, "formation_energy_ev_per_atom": 0.241, "pressure_gpa": 2.801, "bulk_modulus_gpa": 147.567, "shear_modulus_gpa": 98.687, "electronic_dielectric_constant": 7.284, "hse06_gap_between_levels_at_gamma_ev": 0.949, "failures": ["It gave no ions' response. The learned potential, which proposes the ions' moves, kept sliding into other minima."], "structure_from_the_learned_potential": {"cubic_cell_side_angstrom": 10.164, "positions_angstrom": {"C": [[7.671, 5.667, 4.395], [8.675, 2.811, 7.532], [5.07, 7.972, 9.925], [0.785, 9.437, 9.047], [4.053, 9.405, 3.474], [8.467, 3.233, 2.857], [1.028, 3.794, 8.079], [1.512, 0.845, 4.851], [5.257, 1.51, 9.439], [5.922, 3.332, 5.525], [3.901, 1.877, 4.224], [9.512, 9.183, 6.374], [1.578, 3.37, 5.169], [9.515, 2.023, 0.152], [8.194, 7.139, 4.712], [6.417, 5.523, 3.419], [0.235, 4.72, 0.865], [4.006, 10.08, 0.472], [6.069, 7.674, 5.913], [6.694, 0.454, 6.534], [2.283, 5.546, 3.178], [6.226, 9.873, 7.685], [8.431, 0.689, 4.006], [8.994, 5.981, 8.726], [3.49, 8.647, 4.692], [3.989, 5.267, 0.539], [7.099, 2.527, 3.042], [7.078, 8.168, 4.88], [2.852, 4.246, 0.52], [8.169, 9.773, 9.248], [3.998, 3.293, 3.692], [6.772, 9.566, 8.919], [6.142, 9.014, 0.023], [1.298, 9.811, 3.798], [6.502, 8.143, 3.354], [2.205, 6.44, 8.701], [9.877, 6.74, 2.96], [1.722, 2.469, 2.813], [2.905, 1.43, 5.348], [0.706, 6.209, 5.857], [2.426, 8.637, 6.975], [4.094, 0.826, 9.46], [3.596, 9.262, 6.176], [6.758, 5.101, 7.3], [8.876, 7.723, 3.401], [3.731, 5.691, 5.811], [2.522, 2.698, 5.982], [3.701, 0.644, 6.367], [6.101, 1.276, 0.473], [5.562, 6.835, 3.358], [3.661, 8.647, 0.048], [8.583, 7.166, 7.866], [1.075, 0.622, 8.208], [5.486, 10.104, 0.996], [1.937, 8.482, 4.32], [7.483, 4.136, 0.102], [1.016, 2.267, 4.2], [4.204, 4.209, 8.168], [7.702, 7.795, 2.447], [7.121, 1.144, 3.367], [8.989, 3.363, 6.063], [5.141, 7.315, 8.522], [3.267, 2.25, 2.906]], "H": [[3.227, 3.25, 0.267], [3.262, 0.271, 1.186], [0.045, 6.95, 1.946], [6.62, 3.506, 0.271], [10.066, 5.887, 8.624], [3.106, 6.094, 2.723], [8.844, 6.244, 9.777], [0.529, 9.653, 10.088], [7.2, 5.139, 0.434], [5.588, 2.119, 8.612], [1.748, 10.085, 2.844], [6.798, 5.376, 2.399], [3.406, 0.061, 3.243], [3.866, 8.694, 2.654], [7.85, 2.082, 7.48], [5.21, 7.199, 0.515], [1.325, 1.751, 2.094], [10.018, 5.706, 1.068], [5.942, 2.076, 1.204], [3.726, 1.936, 1.975], [3.206, 8.136, 0.911], [0.11, 1.477, 0.718], [1.476, 8.42, 5.3], [4.806, 3.679, 8.897], [4.935, 4.845, 0.881], [3.744, 6.089, 1.202], [7.549, 6.822, 1.982], [4.984, 6.804, 2.437]], "Si": [[2.295, 8.333, 8.865], [2.953, 4.539, 4.54], [2.251, 6.681, 6.82], [9.324, 2.368, 4.321], [1.434, 4.863, 9.54], [5.779, 9.852, 2.906], [7.47, 4.378, 5.776], [5.764, 3.711, 3.722], [0.968, 10.018, 6.477], [7.961, 9.819, 5.51], [4.6, 7.085, 4.92], [1.198, 6.732, 4.021], [6.74, 6.88, 7.505], [3.989, 5.876, 8.942], [5.047, 8.624, 7.117], [5.375, 1.467, 5.674], [0.008, 2.231, 8.524], [5.087, 4.558, 6.653], [0.426, 4.348, 6.276], [2.743, 3.226, 7.712], [7.89, 8.936, 0.917], [9.323, 8.867, 8.231], [9.376, 7.295, 6.169], [9.111, 4.968, 3.476], [1.675, 4.239, 1.983], [9.602, 9.554, 3.199], [2.937, 1.069, 8.081], [8.996, 3.54, 1.037], [8.013, 0.967, 0.287], [7.957, 4.387, 8.483]]}}, "structure_relaxed_by_dft": {"cubic_cell_side_angstrom": 10.164, "positions_angstrom": {"C": [[7.622, 5.686, 4.46], [8.672, 2.801, 7.525], [5.1, 7.981, 9.926], [0.779, 9.438, 9.043], [4.058, 9.4, 3.468], [8.518, 3.29, 2.86], [1.036, 3.768, 8.07], [1.502, 0.834, 4.833], [5.244, 1.566, 9.483], [5.926, 3.328, 5.538], [3.902, 1.877, 4.247], [9.489, 9.171, 6.382], [1.556, 3.343, 5.158], [9.531, 2.012, 0.174], [8.18, 7.153, 4.726], [6.396, 5.521, 3.426], [0.257, 4.731, 0.849], [4.012, 10.09, 0.478], [6.072, 7.678, 5.927], [6.711, 0.496, 6.51], [2.259, 5.526, 3.186], [6.207, 9.904, 7.675], [8.462, 0.667, 3.95], [8.965, 5.983, 8.759], [3.478, 8.64, 4.679], [4.006, 5.266, 0.545], [7.119, 2.556, 3.058], [7.078, 8.183, 4.88], [2.872, 4.231, 0.506], [8.158, 9.923, 9.172], [3.998, 3.301, 3.714], [6.779, 9.6, 8.885], [6.189, 9.017, 0.013], [1.297, 9.812, 3.774], [6.505, 8.132, 3.373], [2.209, 6.438, 8.706], [9.838, 6.669, 2.982], [1.723, 2.464, 2.809], [2.883, 1.406, 5.351], [0.693, 6.194, 5.858], [2.397, 8.64, 6.956], [4.075, 0.893, 9.499], [3.589, 9.241, 6.158], [6.759, 5.107, 7.319], [8.867, 7.698, 3.424], [3.728, 5.693, 5.838], [2.524, 2.698, 5.932], [3.694, 0.627, 6.361], [6.097, 1.292, 0.502], [5.565, 6.829, 3.359], [3.689, 8.654, 0.033], [8.578, 7.164, 7.892], [1.087, 0.615, 8.206], [5.506, 10.102, 0.972], [1.92, 8.484, 4.305], [7.476, 4.108, 0.112], [1.008, 2.25, 4.186], [4.2, 4.195, 8.173], [7.696, 7.823, 2.467], [7.166, 1.148, 3.328], [9.009, 3.353, 6.05], [5.16, 7.314, 8.521], [3.26, 2.275, 2.919]], "H": [[3.252, 3.233, 0.264], [3.272, 0.237, 1.226], [0.036, 6.879, 1.977], [6.635, 3.444, 0.283], [10.045, 5.898, 8.686], [3.097, 6.079, 2.75], [8.765, 6.245, 9.806], [0.533, 9.663, 10.09], [7.164, 5.114, 0.423], [5.595, 2.167, 8.654], [1.783, 10.081, 2.83], [6.78, 5.371, 2.384], [3.408, 0.055, 3.223], [3.9, 8.687, 2.636], [7.855, 2.053, 7.442], [5.244, 7.214, 0.53], [1.35, 1.742, 2.076], [10.059, 5.735, 0.992], [5.963, 2.07, 1.265], [3.742, 1.955, 1.999], [3.216, 8.141, 0.893], [0.121, 1.472, 0.762], [1.458, 8.439, 5.296], [4.782, 3.657, 8.915], [4.956, 4.854, 0.905], [3.738, 6.096, 1.197], [7.561, 6.857, 1.95], [4.973, 6.82, 2.442]], "Si": [[2.303, 8.346, 8.866], [2.971, 4.571, 4.553], [2.242, 6.684, 6.825], [9.318, 2.319, 4.335], [1.446, 4.858, 9.517], [5.796, 9.831, 2.89], [7.468, 4.36, 5.808], [5.776, 3.694, 3.731], [0.948, 9.993, 6.475], [7.964, 9.826, 5.494], [4.607, 7.093, 4.935], [1.184, 6.731, 4.034], [6.744, 6.896, 7.501], [3.999, 5.884, 8.943], [5.049, 8.649, 7.125], [5.395, 1.465, 5.672], [10.152, 2.185, 8.531], [5.103, 4.562, 6.674], [0.436, 4.346, 6.332], [2.76, 3.219, 7.703], [8.0, 8.913, 0.907], [9.282, 8.887, 8.263], [9.351, 7.306, 6.188], [8.828, 5.068, 3.289], [1.703, 4.228, 1.963], [9.626, 9.524, 3.058], [2.946, 1.038, 8.077], [9.02, 3.537, 1.012], [8.009, 0.946, 0.361], [7.944, 4.369, 8.491]]}}, "run_times": ["melt and quenches on learned NEPs in LAMMPS, and an anneal on PET-MAD-S 1.6, 6 runs (121 to 123 atoms): 3,813 to 4,821 s each on 4 vCPUs (AMD EPYC, Intel Xeon).", "r²SCAN+rVV10 relaxation in VASP, 6 runs (121 to 123 atoms): 493 to 1,069 s each on 16 vCPUs (AMD EPYC).", "r²SCAN response to a field in VASP, with no result, 2 runs: 46 to 69 s each on 16 vCPUs (AMD EPYC, Intel Xeon).", "r²SCAN+rVV10 elastic constants in VASP, 6 runs (121 to 123 atoms): 758 to 1,373 s each on 16 vCPUs (AMD EPYC, Intel Xeon).", "HSE06 levels in VASP, 4 runs (121 to 122 atoms): 67 to 353 s each on 16 vCPUs (AMD EPYC, Intel Xeon).", "r²SCAN optical spectrum in VASP, 4 runs (121 to 122 atoms): 256 to 376 s each on 16 vCPUs (AMD EPYC, Intel Xeon).", "r²SCAN response to a field in VASP, 2 runs (121 to 122 atoms): 1,102 to 1,440 s each on 16 vCPUs (AMD EPYC).", "r²SCAN+rVV10 force constants in VASP, with no result: 509 s on 16 vCPUs (AMD EPYC).", "r²SCAN+rVV10 force constants in VASP (122 atoms): 579 s on 16 vCPUs (Intel Xeon)."]}